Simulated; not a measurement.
{"material": "amorphous SiO₂/largely crystalline HfO₂ with an oxide layer of 75% Ti and 25% Mo", "family": "dipole layers between amorphous silica and largely crystalline hafnia", "design": {"dopant": "Ti", "codopant": "Mo", "share": 25}, "added_cations_1e14_per_cm2": {"Mo": 1.81, "Ti": 5.44}, "method": "Learned potentials made this structure. NEP89 quenched the two films, and PET-MAD relaxed them, and then, with every mass set to 25 u, melted the middle of the stack at 5000 K, held it at 3200 K for 4.5 ps, cooled it to 1400 K in 9 ps and then to 100 K, and relaxed it. r²SCAN at 500 eV (PAW, Γ point, dipole correction) then relaxed it for up to 12 steps, towards 0.12 eV/Å. Atoms tagged 0 stayed where the potentials put them, and those tagged 2 moved as one body. The undoped stacks' and crystalline oxides' values were calculated beforehand in the DFT code, with the same PAW files. A threshold shift is the vacuum step of a blank, which is the same stack with a layer of HfO₂, less this stack's.", "check_against_measurements": "This method missed its check: for six elements, differences between mean shifts were 0.32 V off, where 0.25 was allowed and predicting no change gives 0.44. That supports a large change's direction, and not its size. The other quantities are unchecked. No measured shift was compared for Mo. Measured with Ti alone, in other stacks: about +0.25 V for 1 nm of its oxide (Maeng et al., Applied Physics Letters 96, 082905, 2010).", "limits": "There is no silicon channel, gate metal or fixed charge, and the layer was put at the interface by hand. The potentials have no explicit long-range electrostatics. PET-MAD's energies favour large dipoles more than r²SCAN's do, so it probably exaggerates differences between layers. The slab's free faces can set its gap. The melt's height is fixed by an assumed volume for each oxide, which the added thickness mostly repeats.", "note": "This is one small glass. Its step scatters from glass to glass by 0.6 to 1.2 V, depending on the layer, so only the mean of many is a prediction. A state's shares are as the DFT code divides it among the atoms, and another division would give other shares.", "zero_of_the_shifts": "The blank only adds HfO₂ to HfO₂, which should shift nothing, yet its vacuum step lies 0.26 ± 0.05 V from that of the stack with no layer, for an unknown cause. So the zero of these shifts is unsure by about that much, and those from the blank were mostly more negative than the measured ones. This layer's mean shift is negative from the blank and positive from the stack with no layer, so the calculation doesn't show which way it moves a threshold.", "threshold_shift_of_all_cells_V": {"mean": -0.128, "standard_error": 0.061, "cells": 125, "mean_from_the_stack_with_no_layer": 0.131}, "r2SCAN": {"vacuum_step_hafnia_less_silica_eV": -1.224, "slab_gap_eV": 2.005, "highest_filled_state_shares": {"O": 0.95, "Si": 0.0, "Hf": 0.05, "Ti": 0.0, "Mo": 0.0}, "lowest_empty_state_shares": {"O": 0.39, "Si": 0.01, "Hf": 0.01, "Ti": 0.07, "Mo": 0.52}, "threshold_shift_V": -0.384, "largest_force_left_eV_per_angstrom": 0.096, "dopants": {"Mo": {"effective_coordination_number": 4.17, "oxygen_bond_angstrom": 1.812, "share_of_its_oxygens_on_Si": 0.2, "share_of_its_oxygens_on_Hf": 0.5}, "Ti": {"effective_coordination_number": 4.55, "oxygen_bond_angstrom": 1.883, "share_of_its_oxygens_on_Si": 0.2, "share_of_its_oxygens_on_Hf": 0.64}}, "Si_O_Si_bridges": 43, "oxygens_on_one_Si": 10, "O_O_bonds": 0}, "structure_from_the_learned_potentials": {"cell_angstrom": [10.5, 10.5, 29.0], "elements": "O O O Si O Si O Si O O O Si Si O Si O Si O O Si O O O Si Si O O O Si Si O Si O Si O Si O Si O Si O O Si O Si O O O O Si O O O O O O O O O O Si O Si O Si O O O O O Si O Hf Hf O Hf O O O O O O Hf O Hf Hf O Hf O Hf O O O O O Hf Hf Hf O O Hf O Hf O O O O Hf Hf O O O Hf O O O Hf O O Hf O O O Hf O O O O O O Hf O Hf O O O Hf O O Hf O O Hf O O Ti O O Ti O O O Ti Ti Mo O O O O Mo Ti O O O O Ti O O O O", "tags": "11101001101000111110100100000011100101010110010010110101001111001000111022211212212212111122111211121212112121212212112221222121211121221212122111111111111111111111111111", "positions_angstrom": [[2.717, 5.955, 9.85], [6.765, 1.12, 13.28], [4.558, 0.368, 9.681], [3.048, 6.274, 8.308], [6.012, 5.822, 9.689], [3.704, 4.766, 5.843], [3.866, 1.414, 7.353], [7.681, 10.295, 12.987], [10.434, 2.106, 10.961], [5.513, 8.206, 5.228], [9.948, 7.592, 12.975], [8.765, 9.824, 6.161], [5.03, 0.634, 8.17], [2.208, 0.648, 5.404], [3.432, 10.107, 10.565], [4.156, 8.972, 11.449], [5.648, 7.185, 8.859], [6.72, 9.367, 12.115], [8.352, 1.434, 9.705], [8.962, 6.721, 6.352], [1.93, 5.398, 12.49], [8.94, 5.704, 7.632], [10.147, 10.12, 5.316], [1.68, 5.321, 10.889], [7.987, 1.631, 8.147], [7.657, 6.452, 5.381], [0.04, 3.918, 8.789], [5.44, 9.821, 7.279], [5.764, 9.775, 5.672], [8.961, 4.293, 8.428], [8.181, 9.464, 14.271], [5.669, 8.399, 11.446], [1.354, 1.559, 8.866], [3.611, 1.467, 5.753], [2.461, 5.691, 5.24], [5.859, 5.644, 13.061], [8.666, 0.412, 7.351], [9.695, 6.359, 11.956], [1.766, 6.825, 7.487], [1.117, 10.424, 8.907], [6.324, 6.992, 7.426], [8.111, 4.306, 9.791], [5.352, 1.578, 13.869], [6.371, 1.542, 8.22], [6.106, 6.777, 5.82], [9.851, 4.967, 12.856], [8.414, 3.063, 7.498], [5.112, 5.533, 5.417], [2.314, 9.558, 9.559], [1.471, 6.856, 5.878], [6.155, 8.317, 9.887], [10.298, 10.193, 9.831], [4.819, 0.511, 5.076], [0.262, 6.127, 10.731], [8.879, 8.308, 6.757], [6.599, 4.656, 11.996], [3.632, 4.993, 7.463], [3.628, 3.132, 5.43], [5.983, 4.721, 17.183], [1.82, 3.723, 10.566], [9.475, 0.82, 10.674], [5.583, 7.02, 12.275], [1.202, 9.896, 5.823], [1.726, 8.403, 5.343], [7.223, 5.332, 10.656], [1.096, 9.805, 7.427], [4.09, 7.516, 8.506], [7.354, 10.024, 5.344], [8.238, 6.484, 11.227], [4.139, 2.434, 13.081], [0.782, 2.81, 9.752], [10.402, 6.494, 5.61], [4.101, 9.519, 23.49], [9.358, 9.514, 23.502], [5.247, 0.766, 23.924], [9.247, 9.639, 19.964], [2.658, 9.238, 17.474], [0.321, 2.514, 22.105], [8.914, 8.757, 16.611], [5.573, 6.018, 22.105], [5.244, 4.268, 23.919], [4.061, 8.118, 19.342], [4.097, 6.015, 23.489], [8.103, 2.514, 21.919], [2.615, 0.969, 13.46], [1.438, 0.766, 22.387], [6.959, 4.272, 20.261], [10.145, 7.474, 17.85], [8.532, 6.057, 17.829], [2.392, 9.497, 19.54], [0.324, 9.515, 22.107], [8.099, 6.017, 21.918], [1.564, 0.811, 20.294], [9.457, 3.934, 19.808], [2.403, 5.129, 14.901], [1.433, 7.764, 22.383], [6.534, 2.584, 16.721], [0.686, 2.599, 19.544], [6.672, 7.816, 20.35], [2.807, 0.77, 23.862], [4.399, 7.862, 17.253], [0.0, 7.76, 23.917], [2.531, 6.006, 19.669], [5.243, 7.766, 23.92], [4.355, 0.357, 14.288], [6.682, 0.83, 20.343], [8.062, 0.766, 23.88], [3.989, 2.214, 19.972], [4.098, 2.515, 23.492], [4.135, 4.445, 19.767], [2.846, 6.012, 21.9], [9.356, 7.526, 19.808], [1.435, 4.264, 22.384], [2.852, 9.526, 21.902], [2.64, 2.601, 18.706], [5.578, 9.518, 22.11], [7.883, 2.46, 19.776], [1.497, 4.333, 20.318], [2.804, 4.267, 23.858], [9.355, 2.511, 23.502], [0.318, 6.013, 22.101], [4.099, 0.227, 19.833], [8.058, 7.766, 23.875], [6.689, 4.266, 22.401], [0.0, 4.262, 23.919], [0.311, 9.319, 18.757], [2.851, 2.513, 21.901], [0.583, 7.839, 15.834], [2.804, 7.768, 23.852], [8.233, 2.498, 17.799], [5.788, 9.463, 19.679], [1.061, 6.233, 18.331], [9.353, 6.012, 23.501], [9.71, 1.812, 15.187], [8.057, 4.265, 23.875], [8.107, 9.523, 21.919], [8.416, 5.663, 19.825], [0.005, 0.763, 23.922], [1.719, 7.768, 20.358], [6.693, 0.767, 22.404], [0.042, 4.44, 15.484], [5.578, 2.516, 22.111], [6.688, 7.767, 22.402], [7.745, 9.688, 18.675], [5.422, 2.52, 18.45], [2.074, 8.895, 15.746], [1.615, 10.192, 14.563], [2.622, 0.548, 11.593], [0.863, 4.552, 13.763], [8.935, 0.26, 12.071], [3.645, 5.992, 17.802], [3.526, 7.932, 15.444], [7.234, 9.492, 16.836], [4.388, 4.31, 17.966], [3.549, 3.834, 14.567], [1.881, 2.89, 13.943], [3.675, 3.436, 16.3], [6.376, 7.517, 16.604], [7.954, 3.916, 15.842], [9.612, 3.101, 16.265], [9.452, 8.101, 14.747], [6.928, 0.668, 16.244], [0.273, 2.685, 17.606], [6.491, 5.8, 14.507], [5.593, 2.801, 14.91], [7.28, 5.91, 16.15], [9.511, 1.191, 19.926], [4.438, 4.95, 13.438], [5.473, 9.534, 17.687], [8.753, 6.585, 15.21]]}, "structure_after_r2SCAN": {"cell_angstrom": [10.5, 10.5, 29.0], "elements": "O O O Si O Si O Si O O O Si Si O Si O Si O O Si O O O Si Si O O O Si Si O Si O Si O Si O Si O Si O O Si O Si O O O O Si O O O O O O O O O O Si O Si O Si O O O O O Si O Hf Hf O Hf O O O O O O Hf O Hf Hf O Hf O Hf O O O O O Hf Hf Hf O O Hf O Hf O O O O Hf Hf O O O Hf O O O Hf O O Hf O O O Hf O O O O O O Hf O Hf O O O Hf O O Hf O O Hf O O Ti O O Ti O O O Ti Ti Mo O O O O Mo Ti O O O O Ti O O O O", "tags": "11101001101000111110100100000011100101010110010010110101001111001000111022211212212212111122111211121212112121212212112221222121211121221212122111111111111111111111111111", "positions_angstrom": [[2.762, 5.943, 9.843], [6.903, 1.403, 13.261], [4.57, 0.383, 9.676], [3.048, 6.274, 8.308], [6.07, 5.921, 9.734], [3.704, 4.766, 5.843], [3.866, 1.414, 7.353], [7.673, 10.482, 12.976], [10.453, 2.132, 10.952], [5.513, 8.206, 5.228], [10.0, 7.779, 12.962], [8.765, 9.824, 6.161], [5.03, 0.634, 8.17], [2.208, 0.648, 5.404], [3.435, 10.179, 10.588], [4.147, 9.015, 11.442], [5.66, 7.242, 8.864], [6.633, 9.689, 12.054], [8.357, 1.468, 9.706], [8.962, 6.721, 6.352], [2.128, 5.417, 12.488], [8.94, 5.704, 7.632], [10.147, 10.12, 5.316], [1.752, 5.34, 10.919], [7.987, 1.631, 8.147], [7.657, 6.452, 5.381], [0.04, 3.918, 8.789], [5.44, 9.821, 7.279], [5.764, 9.775, 5.672], [8.961, 4.293, 8.428], [8.14, 9.622, 14.266], [5.704, 8.576, 11.418], [1.361, 1.581, 8.856], [3.611, 1.467, 5.753], [2.461, 5.691, 5.24], [6.141, 5.916, 13.129], [8.666, 0.412, 7.351], [9.784, 6.489, 11.995], [1.766, 6.825, 7.487], [1.112, 10.449, 8.902], [6.324, 6.992, 7.426], [8.123, 4.348, 9.803], [5.514, 1.926, 13.866], [6.371, 1.542, 8.22], [6.106, 6.777, 5.82], [9.98, 5.151, 12.958], [8.414, 3.063, 7.498], [5.112, 5.533, 5.417], [2.292, 9.619, 9.62], [1.471, 6.856, 5.878], [6.163, 8.423, 9.854], [10.285, 10.223, 9.81], [4.819, 0.511, 5.076], [0.366, 6.202, 10.797], [8.879, 8.308, 6.757], [6.654, 4.805, 12.049], [3.632, 4.993, 7.463], [3.628, 3.132, 5.43], [6.179, 5.078, 17.089], [1.832, 3.743, 10.577], [9.49, 0.858, 10.665], [5.786, 7.241, 12.297], [1.202, 9.896, 5.823], [1.726, 8.403, 5.343], [7.29, 5.414, 10.677], [1.096, 9.805, 7.427], [4.09, 7.516, 8.506], [7.354, 10.024, 5.344], [8.343, 6.544, 11.229], [4.295, 2.846, 13.114], [0.804, 2.834, 9.751], [10.402, 6.494, 5.61], [4.38, 9.923, 23.492], [9.637, 9.918, 23.504], [5.527, 1.17, 23.926], [9.48, 10.01, 19.933], [2.911, 9.627, 17.448], [0.601, 2.918, 22.107], [9.163, 9.187, 16.558], [5.853, 6.422, 22.107], [5.523, 4.673, 23.921], [4.319, 8.52, 19.31], [4.376, 6.42, 23.491], [8.383, 2.918, 21.921], [2.774, 1.311, 13.418], [1.718, 1.17, 22.389], [7.25, 4.661, 20.266], [10.364, 7.844, 17.788], [8.72, 6.416, 17.864], [2.64, 9.887, 19.504], [0.604, 9.92, 22.109], [8.378, 6.422, 21.92], [1.824, 1.18, 20.291], [9.743, 4.294, 19.759], [2.513, 5.454, 14.919], [1.713, 8.169, 22.385], [6.782, 2.958, 16.717], [0.974, 2.965, 19.572], [6.942, 8.248, 20.348], [3.087, 1.175, 23.864], [4.636, 8.223, 17.212], [0.28, 8.164, 23.919], [2.776, 6.408, 19.664], [5.523, 8.171, 23.922], [4.506, 0.705, 14.239], [6.923, 1.239, 20.336], [8.341, 1.17, 23.882], [4.316, 2.602, 19.996], [4.378, 2.92, 23.494], [4.406, 4.853, 19.764], [3.126, 6.417, 21.902], [9.607, 7.908, 19.774], [1.714, 4.668, 22.386], [3.132, 9.931, 21.904], [2.941, 3.01, 18.756], [5.858, 9.923, 22.112], [8.164, 2.83, 19.788], [1.757, 4.745, 20.317], [3.084, 4.671, 23.86], [9.635, 2.916, 23.504], [0.598, 6.417, 22.104], [4.354, 0.621, 19.801], [8.338, 8.171, 23.877], [6.968, 4.671, 22.403], [0.28, 4.667, 23.921], [0.54, 9.681, 18.716], [3.131, 2.918, 21.903], [0.827, 8.256, 15.797], [3.084, 8.172, 23.854], [8.482, 2.754, 17.811], [6.044, 9.854, 19.641], [1.301, 6.652, 18.318], [9.632, 6.416, 23.503], [9.917, 2.056, 15.224], [8.337, 4.669, 23.877], [8.387, 9.928, 21.921], [8.724, 6.034, 19.846], [0.284, 1.167, 23.924], [1.985, 8.172, 20.354], [6.973, 1.171, 22.406], [0.265, 4.687, 15.616], [5.857, 2.92, 22.113], [6.968, 8.171, 22.404], [7.991, 10.09, 18.628], [5.693, 2.928, 18.457], [2.316, 9.291, 15.722], [1.796, 10.566, 14.536], [2.75, 0.737, 11.587], [1.004, 4.788, 13.866], [8.975, 0.307, 12.071], [3.883, 6.372, 17.802], [3.762, 8.302, 15.415], [7.468, 9.878, 16.76], [4.6, 4.679, 17.969], [3.705, 4.186, 14.615], [2.027, 3.16, 14.047], [3.837, 3.792, 16.334], [6.596, 7.809, 16.567], [8.22, 4.216, 15.899], [9.855, 3.312, 16.342], [9.634, 8.416, 14.736], [7.169, 1.04, 16.188], [0.543, 2.852, 17.641], [7.041, 6.15, 14.409], [5.775, 3.093, 14.949], [7.545, 6.23, 16.187], [9.775, 1.562, 19.967], [4.75, 5.391, 13.795], [5.729, 9.887, 17.629], [9.164, 6.908, 15.421]]}, "run_times": ["melt and quench of 2 cells with the learned potential PET-MAD, 64 runs (170 atoms): 2,052 to 5,872 s each on 4 vCPUs (AMD EPYC, Intel Xeon).", "r²SCAN relaxation, 127 runs (170 atoms): 117 to 719 s each on 16 vCPUs (AMD EPYC, Intel Xeon).", "HSE06 single point, 4 runs (170 atoms): 478 to 1,026 s each on 16 vCPUs (AMD EPYC, Intel Xeon)."]}